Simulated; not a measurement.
{"formula": "AgCuCdSnSe4", "space_group": "I-4", "property": "point defect", "of": {"defect": "Li on Cd's site"}, "method": {"name": "HSE06 supercell at one k-point, with the atoms held where r²SCAN+rVV10 left them after a search in PBEsol, and corrected for its size", "program": "VASP 6.6.1, with our DFT code for the band gap and the permittivities, our DFT code for the step to the valence-band top, and pydefect 0.10.1 for the correction", "known_error": "Only two deep acceptors' levels were checked, which were 0.06 and 0.13 eV deeper than measured; those tests had no host whose gap r²SCAN closes. Any check of this hybrid's levels against measurement, here or in the notes, used r²SCAN's step from the supercell's highest filled level to the valence-band top. None was repeated with the hybrid's own step, which is used here. That step is calculated in our DFT code, and is taken to be the same in VASP."}, "notes": ["Charges from +1 to −1 were calculated, in a supercell of 48 atoms whose images lie 11.0 Å apart. There, at one mean-value k-point, away from Γ, VASP relaxed eight defect structures with PBEsol, and then, with r²SCAN+rVV10, the best at each charge that the defect held. A relaxation stops, often at its first step in the second functional, once it is predicted to gain under 4 meV more in the first or 8 meV in the second, and that gain is counted. One that runs out of steps may have up to 50 meV left. The size correction (after Kumagai and Oba) uses a static permittivity of 12.7 to 14.7 by axis, from our DFT code's perturbation theory with r²SCAN. That functional gives this crystal next to no gap, so the permittivity is a rough one, from a coarse k-mesh that avoids the points of high symmetry.", "A shallow level's depth isn't the hybrid's own, since the model takes its mass and permittivity from the study in r²SCAN.", "The values leave out spin–orbit coupling.", "The remaining notes are on the crystal's structure and ground state.", "r²SCAN+rVV10 puts Cu's and Ag's filled d levels too high, so such a compound's gap is typically 0.6 to 1.1 eV too narrow, and can close."], "caution": "Some of these results are doubtful; see the notes after them.", "values": {"host_band_gap_eV": 0.61, "stable_charges": [0, -1], "transition_levels": [{"charges": "0/-1", "above_valence_band_eV": 0.03, "below_conduction_band_eV": 0.58, "kind": "shallow acceptor"}]}, "structure": {"cell": {"a": 5.824, "c": 12.162}, "sites": [["Ag", "2a", 0, 0, 0], ["Cu", "2c", 0, 0.5, 0.25], ["Cd", "2b", 0, 0, 0.5], ["Sn", "2d", 0, 0.5, 0.75], ["Se", "8g", 0.2362, 0.2599, 0.1341]], "relaxed_in": "r²SCAN+rVV10", "starting_structure": "a calculated one from the Open Quantum Materials Database"}, "ground_state": {"method": "r²SCAN+rVV10", "program": "our DFT code", "energy_above_hull_meV_per_atom": 24, "magnetic_order": "none"}, "notes_on_the_results": {"notes": ["VASP then ran HSE06 on two of the defect's structures and on the perfect cell, with the atoms held. Those are the states that were stable in r²SCAN or might become so, and the hybrid hasn't tested any other charge. The valence-band top is the perfect cell's highest level, moved by HSE06's own step from its k-point to the true top, and the gap of 0.6 eV is HSE06's by our DFT code. The step from the perfect cell's highest filled level to the valence-band top is 0.29 eV, by two HSE06 runs in our DFT code on r²SCAN+rVV10's structures: the perfect supercell at its one k-point, and the crystal's own cell on a k-mesh. Having only one k-point shifts that level, usually downwards through the exact exchange, and counting the step from it cancels that error.", "As the Fermi level rises through the gap, the defect's charge goes from 0 to −1. (0/−1) is shallow: no deeper state of its hole was found, and a hydrogen-like model with a calculated band mass of 0.4 free-electron masses binds it by roughly 0.028 eV. No positive state was found to be stable in the gap.", "Counting from the valence-band top, the study from r²SCAN+rVV10's energies, in the same gap, has (0/−1) shallow, about 0.028 eV from the valence-band top by a hydrogen-like model.", "At a charge of −1, it has 4 Se at 2.53 Å, where Cd had 4 Se at 2.64 Å.", "With so narrow a gap in r²SCAN the bands are far from parabolic, so the band mass is rough, and so is a shallow level's depth. Only the nearest neighbours are listed, so longer bonds may be left out."]}, "run_times": {"this_property": ["Our DFT code, r²SCAN single point, 2 runs (8 atoms): 13 s (4×4×4 k-mesh) and 39 s (432 k-points) on 4 vCPUs (AMD EPYC).", "Our DFT code, r²SCAN single point with band energies, 2 runs (8 atoms, 245 k-points): 19 s (bands at 150 k-points) and 34 s (bands at 542 k-points) on 16 vCPUs (AMD EPYC).", "Our DFT code, r²SCAN single point with band energies, 2 runs (8 atoms): 13 s (5×5×5 k-mesh, bands at 4 k-points) and 25 s (245 k-points, bands at 3 k-points) on 4 vCPUs (AMD EPYC).", "Our DFT code, HSE06 single point, 2 runs (8 atoms, 75 k-points): 51 to 62 s each on 16 vCPUs (AMD EPYC).", "Our DFT code, HSE06 single point with band energies (8 atoms, 75 k-points, bands at 3 k-points): 1.8 min on 16 vCPUs (AMD EPYC).", "Our DFT code, r²SCAN DFPT permittivity and Born charges with their ground state (8 atoms, 4×4×4 k-mesh): 3.4 min on 16 vCPUs (AMD EPYC).", "Our DFT code, r²SCAN DFPT Γ-point phonons with their ground state (8 atoms, 4×4×4 k-mesh): 12 min on 16 vCPUs (AMD EPYC).", "pydefect, finite-size charge corrections, 8 runs: 2 to 3 s each on 4 vCPUs (AMD EPYC), summing to 19 s.", "Our DFT code, HSE06 single point of the perfect supercell for the step to the valence-band top (48 atoms, 1 k-point): 46 s on 16 vCPUs (Intel Xeon).", "Our DFT code, HSE06 single point with band edges for the step to the valence-band top (8 atoms, 100 k-points): 22 s on 16 vCPUs (Intel Xeon).", "Its runs, timed or not, include those on the perfect crystal, and the semilocal search for the defect's structures."]}}